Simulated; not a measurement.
{"formula": "PaIO6", "space_group": "R-3", "property": "Bader charges", "method": {"name": "r²SCAN, with Bader's analysis of the density", "program": "our DFT code", "known_error": "In our tests on over 100 crystals, our DFT code's and VASP's mean charges of an element differed by 0.01 e in the median, and by about 0.3 e at most, in perchlorates, where our DFT code's match a calculation with all the electrons."}, "notes": ["A Bader charge is not an oxidation state: in a salt it's usually smaller, and in an alloy it also counts how the atoms share the space.", "Our own script averages the atoms' charges, and gives any maximum of the density on a bond between two like atoms of a non-metal or metalloid to those atoms.", "The values leave out spin–orbit coupling.", "The remaining notes are on the crystal's structure and ground state.", "Few compounds of Pa have been made, so a missing competing phase is likelier than usual.", "Where empty 5f levels set the gap, that in r²SCAN can be far narrower than a hybrid functional's, and we haven't tested it against measurement."], "structure": {"cell": {"a": 5.497, "c": 13.94}, "sites": [["Pa", "3a", 0, 0, 0], ["I", "3b", 0, 0, 0.5], ["O", "18f", 0.0255, 0.436, 0.244]], "relaxed_in": "r²SCAN", "starting_structure": "a calculated one from the Alexandria database"}, "values": {"mean_charges_e": {"Pa": 3.13, "I": 3.79, "O": -1.15}, "mean_basin_volumes_Å3": {"Pa": 15.9, "I": 8.2, "O": 15.9}}, "ground_state": {"method": "r²SCAN", "program": "our DFT code", "energy_above_hull_meV_per_atom": 2, "magnetic_order": "none"}, "run_times": {"this_property": ["Our DFT code, r²SCAN single point with Bader charges (8 atoms, 7×7×7 k-mesh): 13 s on 4 vCPUs (AMD EPYC)."]}}